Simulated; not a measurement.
{"formula": "LaYPdAg", "space_group": "F-43m", "property": "relaxed structure and formation energy", "method": {"name": "r²SCAN", "program": "dft", "known_error": "On alloys and other crystals with few anions or none in our tests, it missed measured formation enthalpies by 0.05 eV per atom and volumes by 1.5% on average. Its competing phases and elements may have used any of our builds. Put on one zero, their energies agreed within 0.13 meV per atom in nine of ten, but about one magnetic run in fifty ended in another state."}, "notes": ["A learned potential took the relaxation's first steps, and DFT finished it. No distortion of lower symmetry was looked for, except any that an order of spins or orbitals brings, so the crystal may be unstable against one.", "The hull is built from a list of measured and predicted phases of these elements, in the same method. Most of those were relaxed by a learned potential and then loosely by DFT, which in a few left the potential's cell as it was.", "In our tests the cohesive energies of 22 transition metals missed by 0.4 eV per atom on average, and a compound carries its elements' errors in proportion.", "The states at the Fermi level are averaged over about 0.1 eV.", "Our list of phases has no other structure of this formula, so none was compared."], "structure": {"cell": {"a": 7.315}, "sites": [["La", "4a", 0, 0, 0], ["Y", "4b", 0.5, 0.5, 0.5], ["Pd", "4c", 0.25, 0.25, 0.25], ["Ag", "4d", 0.75, 0.75, 0.75]], "relaxed_in": "r²SCAN", "before_relaxation": {"source": "a calculated one from the Alexandria database", "space_group": "F-43m", "cell": {"a": 7.346}, "sites": [["La", "4a", 0, 0, 0], ["Y", "4b", 0.5, 0.5, 0.5], ["Pd", "4c", 0.25, 0.25, 0.25], ["Ag", "4d", 0.75, 0.75, 0.75]]}}, "values": {"formation_energy_eV_per_atom": -0.518, "energy_above_hull_meV_per_atom": 77, "cohesive_energy_eV_per_atom": 4.27, "band_gap_eV": 0.0, "states_at_fermi_level_per_eV_per_atom": 0.76, "unenhanced_sommerfeld_coefficient_mJ_per_K2_per_mol_of_atoms": 1.8, "density_g_per_cm3": 7.5, "volume_Å3_per_atom": 24.46, "magnetic_order": "none", "dimensions_of_bonding": 3, "is_polar": false, "nearest_neighbours_Å": {"La–Pd": 3.17, "Y–Ag": 3.17, "Y–Pd": 3.17}, "neighbours": {"La": "4 Pd at 3.17 Å, 4 Ag at 3.17 Å and 6 Y at 3.66 Å", "Y": "4 Pd at 3.17 Å, 4 Ag at 3.17 Å and 6 La at 3.66 Å", "Pd": "4 Y at 3.17 Å, 4 La at 3.17 Å and 6 Ag at 3.66 Å", "Ag": "4 Y at 3.17 Å, 4 La at 3.17 Å and 6 Pd at 3.66 Å"}, "lowest_mixture_of_other_formulas": [{"formula": "LaAg", "space_group": "Pnma", "share_of_atoms": 0.5, "formation_energy_eV_per_atom": -0.268, "structure_is_by_analogy": true}, {"formula": "YPd", "space_group": "Cmcm", "share_of_atoms": 0.5, "formation_energy_eV_per_atom": -0.921, "structure_is_from": "the Materials Project"}], "energy_above_that_mixture_meV_per_atom": 77}, "notes_on_the_results": {"notes": ["The formation energy is relative to double hcp La, hcp Y (ferromagnetic in r²SCAN, unlike the real metal; the moments lower that metal by about 40 meV per Y atom), fcc Pd (ferromagnetic in r²SCAN, unlike the real metal; the moments lower that metal by about 10 meV per Pd atom) and fcc Ag.", "No lower state came from starting with parallel or opposed spins."]}, "run_times": {"relaxation_and_ground_state": ["The learned potential PET-MAD, first guess at the structure, which DFT may not use (4 atoms): 11 s on 4 vCPUs (Intel Xeon).", "r²SCAN single point, 14 runs: from 5 s (4 atoms, 8×8×8 k-mesh, light settings) to 51 s (8 atoms, 256 k-points, spin-polarised, light settings) on 4 vCPUs (Intel Xeon), summing to 4.1 min.", "r²SCAN relaxation, 2 runs (4 atoms): 7 s (7×7×7 k-mesh, 4 steps) and 11 s (13×13×13 k-mesh, 2 steps) on 4 vCPUs (Intel Xeon).", "r²SCAN single point with band energies (4 atoms, 432 k-points, bands at 96 k-points): 14 s on 4 vCPUs (Intel Xeon).", "Together these used 19 vCPU-minutes."]}}